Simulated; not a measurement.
{"formula": "C8H17ClF2N3O2P", "space_group": "P-1", "property": "refractive index and optical absorption", "method": {"name": "r²SCAN+rVV10 by independent particles, moved to HSE06's gap, without excitons, local fields, phonons or spin–orbit coupling", "program": "dft", "known_error": "In our tests on three crystals of molecules or rare-gas atoms the refractive index was 6 to 9% too high, partly because their relaxed cells are denser than the measured ones."}, "notes": ["The onsets rest on HSE06's gap, which is too narrow in such crystals, and leave out excitons, which lower a real edge and so take back much of that error, or reverse it. In our two tests, that gap lay 0.3 and 0.4 eV above the measured edge of absorption.", "The remaining notes are on the crystal's structure and ground state.", "In a crystal of molecules, the gap in r²SCAN+rVV10 was typically 35 to 45% narrower than by G₀W₀ in our tests."], "values": {"refractive_index_at_long_wavelengths": 1.57, "electronic_permittivity": 2.47, "refractive_index_at_589_nm": 1.58, "refractive_index_at_589_nm_by_polarisation": {"at 28° from a": 1.55, "at 34° from c": 1.59, "at 50° from b": 1.61}, "birefringence_at_long_wavelengths": 0.057, "birefringence_at_589_nm": 0.061, "abbe_number": 61, "onset_of_direct_absorption_at_1_per_μm_eV": 5.35, "onset_above_band_gap_eV": 0.01, "onset_of_direct_absorption_at_10_per_μm_eV": 6.54, "direct_absorption_at_589_nm_per_μm": 0, "efficiency_of_an_ideal_solar_cell_0.5_μm_thick_by_direct_absorption_percent": 0.0}, "structure": {"cell": {"a": 7.84, "b": 9.629, "c": 9.708, "alpha": 99.69, "beta": 106.1, "gamma": 109.92}, "sites": [["C", "2i", 0.022, 0.3474, 0.242], ["C", "2i", 0.1604, 0.5082, 0.252], ["C", "2i", 0.1847, 0.6955, 0.8608], ["C", "2i", 0.1679, 0.3016, 0.9082], ["C", "2i", 0.2566, 0.1242, 0.3921], ["C", "2i", 0.2766, 0.3158, 0.8002], ["C", "2i", 0.3757, 0.0602, 0.3173], ["C", "2i", 0.3769, 0.2051, 0.7998], ["H", "2i", 0.0911, 0.6506, 0.584], ["H", "2i", 0.0725, 0.2628, 0.1978], ["H", "2i", 0.0353, 0.179, 0.6047], ["H", "2i", 0.0607, 0.1831, 0.8794], ["H", "2i", 0.1242, 0.5965, 0.3081], ["H", "2i", 0.1499, 0.5187, 0.14], ["H", "2i", 0.0921, 0.3777, 0.9047], ["H", "2i", 0.1876, 0.6921, 0.9732], ["H", "2i", 0.2425, 0.6156, 0.8192], ["H", "2i", 0.2798, 0.8118, 0.8683], ["H", "2i", 0.3113, 0.531, 0.3134], ["H", "2i", 0.2697, 0.3318, 0.0224], ["H", "2i", 0.2687, 0.0855, 0.7559], ["H", "2i", 0.3859, 0.4344, 0.8334], ["H", "2i", 0.4567, 0.3468, 0.4331], ["H", "2i", 0.466, 0.2233, 0.7304], ["H", "2i", 0.4716, 0.2227, 0.9133], ["P", "2i", 0.2165, 0.3701, 0.5305], ["O", "2i", 0.1058, 0.0331, 0.3943], ["O", "2i", 0.3624, 0.5322, 0.6054], ["N", "2i", 0.0184, 0.332, 0.3904], ["N", "2i", 0.1407, 0.2887, 0.6484], ["N", "2i", 0.331, 0.2785, 0.4472], ["Cl", "2i", 0.3102, 0.0661, 0.1275], ["F", "2i", 0.3332, 0.9136, 0.318], ["F", "2i", 0.4316, 0.8598, 0.6124]], "relaxed_in": "r²SCAN+rVV10", "starting_structure": "a measured one from the Crystallography Open Database"}, "ground_state": {"method": "r²SCAN+rVV10", "program": "dft", "energy_above_hull_meV_per_atom": 223, "magnetic_order": "none"}, "notes_on_the_results": {"notes": ["Every transition is moved up by 1.18 eV, which makes the least direct gap 5.34 eV, as in HSE06. That is also its band gap.", "The transition across r²SCAN+rVV10's least direct gap, at Γ, is forbidden or nearly so: its Kane energy 2|p|²/m is under 0.01 eV. No transition at that point up to 3.0 eV higher has a mean Kane energy of 1 eV.", "Some polarisation reaches 1 per μm at 5.34 eV, and each has done so by 5.60 eV. But they don't all reach it at once until 7.17 eV.", "Up to 12 eV, the mean ε₂, smoothed by 0.1 eV, has peaks of 0.98 at 6.7 eV, 0.69 at 8.3 eV and 1.4 at 9.1 eV.", "The remaining notes are on the crystal's structure and ground state.", "Its volume ends 5% smaller than in the measured structure from which it began. The calculation leaves out thermal and zero-point expansion."]}, "run_times": {"this_property": ["HSE06 single point with band energies (68 atoms, 12 k-points, bands at 7 k-points): 43 s on 32 vCPUs (Intel Xeon).", "r²SCAN+rVV10 single point with independent-particle optics (68 atoms, 36 k-points, 260 bands, k·p interpolation between the k-points): 77 s on 16 vCPUs (Intel Xeon).", "r²SCAN+rVV10 single point with independent-particle optics (68 atoms, 36 k-points, 1 k-point for the optics, 101 empty bands): 39 s on 16 vCPUs (AMD EPYC).", "Together these used 54 vCPU-minutes."]}}